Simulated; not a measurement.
{"formula": "Ag2CrSe2F", "space_group": "Pmmn", "property": "band gap", "method": {"name": "HSE06, without phonons or spin–orbit coupling", "program": "dft", "known_error": "In our tests on 44 magnetic insulators of 3d metals, HSE06 missed the measured gap, mostly an edge of absorption, by 0.7 eV on average, and was usually too wide."}, "notes": ["The least direct gap is taken within one spin.", "HSE06 can hold up moments and open a false gap in a compound that is really a metal, as many with one d electron or a mixed valence are.", "Coordinates of k are in the reciprocal axes of the conventional cell.", "The remaining notes are on the crystal's structure and ground state.", "r²SCAN can give a metal moments that are too large, or that the real one lacks, and can choose the wrong order."], "caution": "The crystal's structure or ground state is in some doubt; see the notes after the results.", "values": {"band_gap_eV": 0.46, "gap_type": "indirect", "valence_top_at": "zone-boundary point k = (0, 0, 0.5)", "conduction_bottom_at": "Γ", "least_direct_gap_eV": 0.49, "least_direct_gap_at": "zone-boundary point k = (0, 0, 0.5)"}, "structure": {"origin_choice": 2, "cell": {"a": 3.697, "b": 4.971, "c": 11.994}, "sites": [["Ag", "2a", 0.25, 0.25, 0.0869], ["Ag", "2a", 0.25, 0.25, 0.8107], ["Cr", "2a", 0.25, 0.25, 0.4089], ["Se", "2b", 0.25, 0.75, 0.4458], ["Se", "2b", 0.25, 0.75, 0.7394], ["F", "2b", 0.25, 0.75, 0.0431]], "relaxed_in": "r²SCAN", "starting_structure": "a calculated one, made by putting other elements into a structure from the Materials Project or the Crystallography Open Database and relaxing it with the learned potential PET-OMat"}, "ground_state": {"method": "r²SCAN", "program": "dft", "energy_above_hull_meV_per_atom": 224, "band_gap_eV": 0.0, "magnetic_order": "ferromagnetic", "kind_of_order_is_decided_in_this_method": false}, "notes_on_the_results": {"notes": ["At their nearest, the two edges' k-points lie 0.26 Å⁻¹ apart.", "Both edges belong to the majority spin.", "The remaining notes are on the crystal's structure and ground state.", "The magnetic order is undecided, since the lowest states are too close to rank with confidence.", "The ground state's bands, in r²SCAN, touch or overlap only slightly, and that functional can close a real gap."]}, "run_times": {"this_property": ["HSE06 single point with band energies, 2 runs (12 atoms, 72 k-points, spin-polarised): 93 s (bands at 3 k-points) and 1.9 min (bands at 4 k-points) on 16 vCPUs (AMD EPYC).", "PBEsol+U single point, 6 runs (12 atoms, 12 k-points, spin-polarised): 8 to 15 s each on 4 vCPUs (AMD EPYC), summing to 69 s.", "PBEsol+U search for the lowest filling of the orbitals (12 atoms, 12 k-points, spin-polarised, light settings): 15 s on 4 vCPUs (AMD EPYC).", "HSE06 single point with band energies (12 atoms, 72 k-points, bands at 3 k-points, spin-polarised): 4.6 min on 16 vCPUs (AMD EPYC).", "Together these used 2.2 vCPU-hours."]}}